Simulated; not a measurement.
{"formula": "La3AgO6", "space_group": "P2/m", "property": "point defect", "of": {"defect": "La vacancy", "site": ["La", "2n", 0.3854, 0.5, 0.2258]}, "method": {"name": "HSE06 supercell at one k-point, with the atoms held where r²SCAN left them after a search in PBEsol, and corrected for its size", "program": "VASP 6.6.1, with our DFT code for the band gap and the permittivities, and pydefect 0.10.1 for the correction"}, "notes": ["VASP then ran HSE06 on six of the defect's structures and on the perfect cell, with the atoms held. Those are the states that were stable in r²SCAN or might become so, and the hybrid hasn't tested any other charge. The valence-band top is the perfect cell's highest level, moved by r²SCAN's step from its k-point to the true top, and the gap of 2.5 eV is HSE06's by our DFT code.", "At a charge of −1 or above, the vacancy's holes can bond the anions around it in many ways. So further starting structures brought those anions together, or moved one towards the empty site. The most promising new structures, if any, were also relaxed in r²SCAN, and count where it finds them clearly lower. A still lower one isn't ruled out.", "Each charge's spin was chosen at a k-point that splits degenerate levels, and in PBEsol unless another came close there, so a higher one may be the true one. Only the nearest neighbours are listed, so longer bonds may be left out.", "The remaining notes are on the crystal's structure and ground state.", "In our tests on oxides and fluorides of Cu or Ag that is beyond divalent, the gap in r²SCAN was typically 45 to 65% narrower than HSE06's, which may itself be too wide."], "caution": "Some of these results are doubtful; see the notes after them.", "structure": {"cell": {"a": 3.979, "b": 5.754, "c": 6.978, "beta": 104.16}, "sites": [["Ag", "1a", 0, 0, 0], ["La", "1c", 0, 0, 0.5], ["La", "2n", 0.3854, 0.5, 0.2258], ["O", "2l", 0.5, 0.2538, 0.5], ["O", "4o", 0.1375, 0.2487, 0.8332]], "relaxed_in": "r²SCAN", "starting_structure": "a calculated one, made by putting other elements into a structure from the Materials Project or the Crystallography Open Database and relaxing it with the learned potential PET-OMat"}, "values": {"host_band_gap_eV": 2.47, "stable_charges": [1, 0, -1, -3], "further_charges_may_be_stable": true, "transition_levels": [{"charges": "+1/0", "above_valence_band_eV": 0.79, "below_conduction_band_eV": 1.67}, {"charges": "0/-1", "above_valence_band_eV": 1.58, "below_conduction_band_eV": 0.89}, {"charges": "-1/-3", "above_valence_band_eV": 1.93, "below_conduction_band_eV": 0.54}]}, "ground_state": {"method": "r²SCAN", "program": "our DFT code", "energy_above_hull_meV_per_atom": 0, "magnetic_order": "none"}, "notes_on_the_results": {"notes": ["Charges from +1 to −3 were calculated, in a supercell of 60 atoms whose images lie 10.5 Å apart. There, at one mean-value k-point, away from Γ, VASP relaxed 51 defect structures with PBEsol, and then, with r²SCAN, the best at each charge that the defect held. A relaxation stops, often at its first step in the second functional, once it is predicted to gain under 4 meV more in the first or 8 meV in the second, and that gain is counted. One that runs out of steps may have up to 50 meV left. The size correction (after Kumagai and Oba) uses a static permittivity of 15 to 22 by axis. Of two sites it is on the one that is lowest at a charge of −3, by 0.35 eV in PBEsol. Its other charges were started only there, and on another site its levels may differ.", "As the Fermi level rises through the gap, the defect's charge goes from +1 to 0, then −1, then −3. (+1/0) lies 0.79 eV above the valence-band top and 1.67 eV below the conduction-band bottom. (0/−1) lies 1.58 eV above the valence-band top and 0.89 eV below the conduction-band bottom. (−1/−3) lies 1.93 eV above the valence-band top and 0.54 eV below the conduction-band bottom. It takes more than one electron at once (negative U), and there the charge −2 lies 0.43 eV higher.", "Counting from the valence-band top, the study from r²SCAN's energies, in the same gap, has (+1/0) at 1.10 eV; (0/−1) at 1.51 eV; (−1/−3) at 1.80 eV.", "At a charge of −3, its 6 nearest O (at first 2.33 to 2.50 Å away) move about 0.2 Å outwards. At a charge of −1, one O atom nearby moves 2.0 Å, and then has 1 O at 1.48 Å. At a charge of 0, with one unpaired electron and 94% of the atoms' spin on two O, one O atom nearby moves 1.0 Å towards the site, and then has 1 O at 1.35 Å, while one other O atom moves 0.5 Å towards the site. At a charge of +1, with two unpaired electrons and 72% of the atoms' spin on two O, its 6 nearest O (at first 2.33 to 2.50 Å away) move by up to 0.2 Å outwards and 0.8 Å inwards, and two O have formed a bond of 1.28 Å.", "At a charge of +1, HSE06 leaves a force of 1.6 eV/Å, net of any in the perfect cell, on an atom, so that state might gain up to some tenths of an eV by relaxing.", "The study in r²SCAN has these doubts, which the hybrid hasn't tested. With the Fermi level at the valence-band top, Ag on La's site and a distant vacancy of Ag together cost 2.9 eV less, so there this vacancy may turn into such a pair.", "HSE06 often makes so wide a gap too narrow, by a few tenths of an eV or, in the widest, by over 2 eV, so levels may lie further from one edge or both than is given, and one just inside the true gap may be missed.", "The remaining notes are on the crystal's structure and ground state.", "The crystal's relaxation began in space group P-1 with 10 atoms in the primitive cell, and ended within 0.03 Å of the higher symmetry of space group P2/m."], "on_the_method": {"known_error": "This sort of defect wasn't checked systematically, but donors' levels deeper than 0.1 eV were 0.3 eV from measured ones on average, and anion vacancies' 0.5 eV."}}, "run_times": {"this_property": ["Our DFT code, r²SCAN single point (10 atoms, 60 k-points): 18 s on 4 vCPUs (Intel Xeon).", "Our DFT code, r²SCAN single point (10 atoms, 256 k-points): 6 s on 16 vCPUs (AMD EPYC).", "Our DFT code, HSE06 single point with band energies (10 atoms, 108 k-points, bands at 4 k-points): 3.4 min on 16 vCPUs (Intel Xeon).", "Our DFT code, r²SCAN single point with band energies (10 atoms, 128 k-points, bands at 4 k-points): 22 s on 4 vCPUs (Intel Xeon).", "Our DFT code, r²SCAN DFPT Γ-point phonons, permittivity and Born charges with their ground state (10 atoms, 90 k-points, further k-points of its own for the field's response): 38 s on 16 vCPUs (AMD EPYC).", "pydefect, finite-size charge corrections, 67 runs: 2 to 7 s each on 4 vCPUs, summing to 3.2 min.", "Its runs, timed or not, include those on the perfect crystal, and the semilocal search for the defect's structures."]}}